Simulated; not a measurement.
{"formula": "C10H12O14Y2", "space_group": "P-1", "property": "effective masses", "method": {"name": "r²SCAN+rVV10 without spin–orbit coupling or phonons, as the bare bands' conductivity masses, averaged over each edge's carriers at 300 K", "program": "The DFT code and BoltzTraP2 26.3.1"}, "notes": ["A carrier's mass is the harmonic mean over directions.", "The distance to the next band is the least at one k-point, among the states within 0.1 eV of the edge.", "A density-of-states mass gives the effective density of states at 300 K, and can lie under the conductivity mass where a band isn't parabolic.", "Values are capped at 50 mₑ. A heavier mass is only rough, and the interpolation's noise can make it far too light.", "Coordinates of k are in the reciprocal axes of the conventional cell.", "The remaining notes are on the crystal's structure and ground state.", "The gap in r²SCAN+rVV10 is typically 20 to 30% too narrow, by our tests."], "caution": "Some of these results are doubtful; see the notes after them.", "values": {"electron_mass_mₑ": "over 50", "electron_masses_by_direction_mₑ": {"at 20° from a": "over 50", "at 16° from [110]": "over 50", "at 4° from the normal to the ab plane": "over 50"}, "electron_density_of_states_mass_mₑ": 24, "effective_density_of_conduction_states_at_300_K_per_cm3": 3e+21, "conduction_bottom_at": "zone-boundary point k = (0.5, −0.5, 0)", "distance_to_the_next_conduction_band_eV": 1.15, "hole_mass_mₑ": 5.5, "hole_masses_by_direction_mₑ": {"at 10° from a": 2.6, "at 14° from the normal to the ac plane": 7.4, "at 4° from the normal to the ab plane": "over 50"}, "hole_density_of_states_mass_mₑ": 5.9, "effective_density_of_valence_states_at_300_K_per_cm3": 3.6e+20, "valence_top_at": "zone-boundary point k = (0.5, 0, 0)", "distance_to_the_next_valence_band_eV": 0.13}, "structure": {"cell": {"a": 6.579, "b": 7.424, "c": 7.952, "alpha": 100.81, "beta": 102.55, "gamma": 100.72}, "sites": [["Y", "2i", 0.0375, 0.1162, 0.2988], ["H", "2i", 0.2061, 0.4861, 0.0632], ["H", "2i", 0.3686, 0.147, 0.0945], ["H", "2i", 0.3563, 0.6356, 0.9636], ["H", "2i", 0.4235, 0.6942, 0.3668], ["H", "2i", 0.4455, 0.4473, 0.7462], ["H", "2i", 0.5154, 0.2186, 0.291], ["C", "2i", 0.1215, 0.5371, 0.5162], ["C", "2i", 0.1485, 0.759, 0.0946], ["C", "2i", 0.2999, 0.6301, 0.0822], ["C", "2i", 0.3394, 0.1603, 0.7321], ["C", "2i", 0.4823, 0.6734, 0.2484], ["O", "2i", 0.0516, 0.7956, 0.9539], ["O", "2i", 0.12, 0.8227, 0.2433], ["O", "2i", 0.2014, 0.7018, 0.6127], ["O", "2i", 0.2029, 0.0919, 0.5814], ["O", "2i", 0.2191, 0.4288, 0.446], ["O", "2i", 0.3143, 0.0873, 0.859], ["O", "2i", 0.3664, 0.1773, 0.2192]], "relaxed_in": "r²SCAN+rVV10", "starting_structure": "a measured one from the Crystallography Open Database"}, "ground_state": {"method": "r²SCAN+rVV10", "program": "dft", "energy_above_hull_meV_per_atom": 83, "magnetic_order": "none"}, "notes_on_the_results": {"notes": ["The conduction band comes within 0.02 eV of its bottom at the zone-boundary point k = (0.5, 0, 0) too.", "Electrons, whose edge lies at the zone-boundary point k = (0.5, −0.5, 0): 80 mₑ at 20° from a, 110 at 16° from [110] and 310 at 4° from the normal to the ab plane, with a harmonic mean of 120. Their band comes within 0.02 eV of that edge at the zone-boundary point k = (0.5, 0, 0), where the gap counts as direct. Their density-of-states mass, with all bands and valleys, is 24.4 mₑ. At the edge's own wavevector, the next band lies 1.30 eV higher. Among the states within 0.1 eV of the edge, that vertical distance falls to about 1.15 eV.", "Holes, whose edge lies at the zone-boundary point k = (0.5, 0, 0): 2.57 mₑ at 10° from a, 7.39 at 14° from the normal to the ac plane and 54 at 4° from the normal to the ab plane, with a harmonic mean of 5.53. Their density-of-states mass, with all bands and valleys, is 5.93 mₑ. At the edge's own wavevector, the next band lies 0.30 eV lower. Among the states within 0.1 eV of the edge, that vertical distance falls to about 0.13 eV."], "on_the_method": {"known_error": "We have no test on bands as narrow as its electrons' and holes', whose masses depend strongly on the functional, and whose real carriers often hop as small polarons."}}, "run_times": {"this_property": ["r²SCAN+rVV10 single point with band energies, 4 runs (38 atoms, 36 k-points): from 20 s (bands at 91 k-points) to 30 s (bands at 305 k-points) on 16 vCPUs, summing to 1.7 min.", "BoltzTraP2, band interpolation and Boltzmann transport (38 atoms, 5 bands, 356 irreducible k-points): 4 s on 4 vCPUs (AMD EPYC).", "Together these used 28 vCPU-minutes."]}}